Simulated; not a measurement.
{"formula": "Ni2Si3", "space_group": "P6_3/mmc", "property": "Bader charges", "method": {"name": "r²SCAN, with Bader's analysis of the density", "program": "our DFT code", "known_error": "In our tests on over 100 crystals, our DFT code's and VASP's mean charges of an element differed by 0.01 e in the median, and by about 0.3 e at most, in perchlorates, where our DFT code's match a calculation with all the electrons."}, "notes": ["Sites are numbered by element in the order of the structure's list, and are given only where an element's atoms differ by 0.05 e or more.", "A Bader charge is not an oxidation state: in a salt it's usually smaller, and in an alloy it also counts how the atoms share the space.", "Our own script averages the atoms' charges, and gives any maximum of the density on a bond between two like atoms of a non-metal or metalloid to those atoms.", "Electrons between the atoms, as in an electride, count as an atom's unless the density has a maximum there."], "values": {"mean_charges_e": {"Ni": -0.79, "Si": 0.53}, "charges_of_unlike_sites_e": {"Si1": 0.45, "Si2": 0.56}, "mean_basin_volumes_Å3": {"Ni": 13.0, "Si": 12.7}}, "structure": {"cell": {"a": 3.656, "c": 11.077}, "sites": [["Ni", "4f", "1/3", "2/3", 0.1431], ["Si", "2b", 0, 0, 0.25], ["Si", "4f", "1/3", "2/3", 0.5643]], "relaxed_in": "r²SCAN", "starting_structure": "a calculated one from the Alexandria database"}, "ground_state": {"method": "r²SCAN", "program": "our DFT code", "energy_above_hull_meV_per_atom": 15, "magnetic_order": "none"}, "run_times": {"this_property": ["Our DFT code, r²SCAN single point with Bader charges (10 atoms, 980 k-points): 30 s on 4 vCPUs (AMD EPYC)."]}}